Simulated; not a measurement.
{"formula": "TiVMoMn", "space_group": "P4mm", "property": "magnetic ordering temperature, exchange couplings and magnons", "method": {"name": "r²SCAN linear response, with a classical Monte Carlo", "program": "The DFT code and UppASD 6.0.2"}, "notes": ["The spins are turned slightly, with all the electrons free to relax, and the energy is mapped on E = −Σ J e·e over pairs of unit vectors, so a positive J favours parallel spins.", "The Curie–Weiss temperature is much rougher than an ordering temperature, and can have the wrong sign where couplings compete.", "A coupling's neighbours are the number of such pairs that an atom of its first site has, on average.", "The remaining notes are on the crystal's structure and ground state.", "r²SCAN can give a metal moments that are too large, or that the real one lacks, and can choose the wrong order."], "caution": "Some of these results are doubtful; see the notes after them.", "structure": {"cell": {"a": 3.085, "c": 6.191}, "sites": [["Ti", "1a", 0, 0, 0], ["V", "1a", 0, 0, 0.5076], ["Mo", "1b", 0.5, 0.5, 0.7437], ["Mn", "1b", 0.5, 0.5, 0.2652]], "relaxed_in": "r²SCAN", "starting_structure": "a calculated one from the Alexandria database"}, "values": {"neel_temperature_K": 1030, "mean_field_temperature_K": 1580, "curie_weiss_temperature_K": -667, "model_keeps_the_order": true, "magnon_bandwidth_meV": 854, "fastest_magnon_speed_km_per_s": 50, "mean_spins_with_what_they_induce_μB": {"V": 0.97, "Mn": 2.46}, "chief_couplings": [{"pair": "V–Mn", "distance_Å": 2.65, "neighbours": 4, "spins": "opposed", "J_meV": -80.3}, {"pair": "V–Mn", "distance_Å": 5.1, "neighbours": 8, "spins": "opposed", "J_meV": -3.6}, {"pair": "V–Mn", "distance_Å": 9.11, "neighbours": 8, "spins": "opposed", "J_meV": -0.8}, {"pair": "V–Mn", "distance_Å": 9.11, "neighbours": 8, "spins": "parallel", "J_meV": 0.1}, {"pair": "V–V", "distance_Å": 3.08, "neighbours": 4, "spins": "parallel", "J_meV": -5.6}, {"pair": "V–V", "distance_Å": 4.36, "neighbours": 4, "spins": "parallel", "J_meV": 13.1}, {"pair": "Mn–Mn", "distance_Å": 3.08, "neighbours": 4, "spins": "parallel", "J_meV": 16.8}, {"pair": "Mn–Mn", "distance_Å": 4.36, "neighbours": 4, "spins": "parallel", "J_meV": -6.2}, {"pair": "Mn–Mn", "distance_Å": 6.17, "neighbours": 4, "spins": "parallel", "J_meV": 12.8}]}, "ground_state": {"method": "r²SCAN", "program": "dft", "energy_above_hull_meV_per_atom": 74, "magnetic_order": "antiferromagnetic"}, "notes_on_the_results": {"notes": ["In this calculation it is a metal. The moments on Ti (0.59 μB) and Mo (0.33 μB) count as induced, and not as spins. Induced moments are by Hirshfeld's partitioning.", "All of one atom's couplings add up to: V +373, Mn +440 meV. In such a sum each counts as positive where it favours this order. The model fades them out between 12 and 24 Å, and each sum is of the faded ones, though the chief couplings are given whole. In the model, parallel spins lie 346 meV per spin above this order, with the structure held.", "In the model this order is stable against every small turn, so no spiral, canting or other order lies lower.", "Pairs with the small moments of V carry 81% of the couplings. Such moments change their size as they turn, which the model leaves out, so the temperatures are rough.", "The magnons are from linear spin-wave theory without anisotropy. The long waves' speed in the slowest direction couldn't be settled. The higher magnons would be broadened by the electrons' spin flips.", "The response is on a k-mesh of 784 points, with a smearing of 0.1 eV.", "A metal's distant couplings converge slowly. In our test on 142 metals of up to 16 atoms, by the force theorem, a k-mesh 1.5 times as fine, with the couplings faded out by 36 Å, changed the mean-field temperature by a median 1%. It changed those stiffnesses and magnon speeds that we would give as values by a median 3%, and one in ten by over 14%, and it reversed the order's stability against small turns in 9 of the metals."]}, "run_times": {"this_property": ["r²SCAN single point (8 atoms, 144 k-points, spin-polarised, light settings): 9 s on 4 vCPUs (Intel Xeon).", "r²SCAN single point with exchange couplings (8 atoms, 784 k-points, spin-polarised): 8.2 min on 8 vCPUs (Intel Xeon).", "UppASD, classical Heisenberg Monte Carlo temperature scan with the model's ground state and spin waves (4 spins and 3,804 couplings per cell, supercells of some thousands of spins): 13 min on 4 vCPUs (Intel Xeon).", "Together these used 2.0 vCPU-hours."]}}